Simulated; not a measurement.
{"material": "amorphous As₄₉Ge₁₉S₃₂", "nominal_atomic_percent": {"As": 49.0, "Ge": 19.0, "S": 32.0}, "how_its_cells_were_made": "A learned potential (a NEP) cooled 6 melts of about 100 atoms (starting temperature 1200 K) at 0.7 K/ps, under 0.3 GPa, and another, PET-MAD, annealed them. VASP, in r²SCAN+rVV10 without spin, then relaxed each glass's atoms and volume at 0 K. The melts were cooled under a load, which was chosen to bring six trial glasses near their measured densities. So fast a quench leaves more disorder than a real glass has, and the composition may really crystallise or unmix.", "cell": "Number 5 of 6. One cell's values scatter about the glass's.", "atoms_in_the_cell": {"As": 48, "Ge": 19, "S": 31}, "structure": {"method": "A learned potential's quench, last relaxed in r²SCAN+rVV10 by our DFT code.", "cubic_cell_side_angstrom": 13.56, "positions_angstrom": {"As": [[3.03, 6.5, 4.71], [11.26, 7.27, 11.09], [0.85, 0.46, 3.17], [0.93, 2.46, 4.69], [0.59, 4.67, 6.97], [0.51, 8.89, 10.47], [7.72, 11.55, 7.11], [10.67, 9.01, 3.79], [13.22, 10.37, 1.17], [7.35, 10.59, 11.0], [3.97, 3.66, 7.15], [0.89, 9.17, 7.94], [11.28, 11.35, 6.94], [1.27, 3.98, 2.72], [2.9, 13.26, 9.97], [0.03, 5.39, 11.97], [3.58, 4.42, 3.5], [9.55, 8.93, 0.11], [6.76, 3.79, 2.32], [11.56, 8.69, 1.55], [7.77, 7.05, 9.42], [12.17, 9.02, 6.97], [5.37, 7.26, 5.11], [1.14, 3.11, 11.84], [7.2, 8.13, 11.51], [4.78, 7.65, 11.2], [13.19, 6.27, 8.6], [2.76, 5.83, 7.03], [12.91, 12.31, 8.48], [12.56, 11.86, 4.91], [11.73, 2.39, 7.39], [11.24, 2.41, 4.96], [9.92, 8.17, 9.22], [0.16, 1.55, 13.44], [13.02, 9.42, 4.61], [1.45, 6.58, 10.23], [8.35, 5.72, 2.81], [3.41, 2.49, 5.04], [6.05, 10.88, 8.95], [9.92, 12.17, 13.32], [13.53, 0.71, 7.03], [10.99, 10.28, 12.13], [10.04, 6.55, 13.06], [1.96, 1.93, 1.49], [11.8, 12.31, 1.38], [2.58, 10.27, 10.9], [9.6, 10.48, 10.07], [11.83, 5.03, 10.26]], "Ge": [[5.48, 9.23, 1.98], [11.37, 4.88, 4.89], [12.14, 6.24, 1.0], [1.33, 1.39, 8.96], [6.71, 8.76, 7.98], [3.6, 11.86, 2.67], [2.93, 10.02, 13.31], [8.24, 5.11, 5.19], [8.68, 0.35, 10.76], [6.93, 11.79, 3.76], [5.39, 1.81, 11.36], [8.74, 2.72, 5.14], [10.69, 11.46, 3.38], [9.92, 0.89, 8.32], [7.28, 3.07, 8.64], [7.89, 2.94, 0.32], [4.12, 6.9, 13.48], [5.35, 4.23, 11.86], [11.31, 2.45, 12.82]], "S": [[9.99, 6.01, 6.26], [4.74, 8.33, 6.98], [5.93, 1.23, 9.31], [10.59, 5.17, 2.73], [5.91, 11.88, 5.74], [13.29, 2.16, 10.31], [5.19, 10.07, 13.49], [2.36, 11.94, 0.81], [4.9, 5.62, 10.18], [5.59, 12.83, 2.28], [9.86, 2.21, 1.04], [8.92, 12.77, 3.99], [9.22, 2.54, 9.99], [2.47, 12.86, 4.28], [1.33, 12.14, 11.14], [8.29, 9.41, 6.51], [7.16, 2.06, 3.71], [7.47, 4.7, 12.48], [3.82, 9.75, 3.35], [7.42, 9.75, 2.92], [6.3, 5.42, 6.17], [8.06, 1.47, 6.91], [2.22, 7.96, 0.48], [3.56, 0.72, 11.92], [3.77, 4.68, 13.42], [1.26, 11.36, 7.66], [13.31, 5.9, 5.11], [10.81, 0.2, 11.85], [5.55, 7.03, 1.66], [2.5, 3.31, 8.87], [7.0, 1.1, 12.83]]}}, "density": {"method": "The volume that VASP's r²SCAN+rVV10 gave after the learned potential's quench.", "known_error": "It was about 4% under the measured density in 32 chalcogenide glasses and films.", "g_per_cm3": 3.98}, "thermal_conductivity": {"method": "Calculated by the harmonic theory of Allen and Feldman, in r²SCAN+rVV10 without spin, by our plane-wave PAW DFT code. That relaxed the cell's atoms again at its volume, to 0.003 eV/Å, and found its force constants by perturbation theory, at 300 eV and Γ. They were interpolated to 4×4×4 wavevectors, with the long-ranged forces of the Born charges. A mode's diffusivity sums its couplings to the others by the heat flux, and we gave that sum's delta function a Gaussian's standard deviation of 0.57 meV, which is four spacings of the lower half of the modes. The modes have Bose–Einstein statistics, and the structure is frozen at every temperature. Anharmonicity, the long free paths of sound waves, any electrons' heat and a film's interfaces are left out.", "known_error": "It usually reads low, and it failed its check on changes. For about 35 chalcogenide glasses and films at room temperature, it gave a median of about 0.75 of the measured value, and 0.6 to 1.15 for eight in ten. Most bulk selenides read about 0.7, as did Ge₂Sb₂Te₅, the best-measured film, while one laboratory's films and two Te-rich glasses mostly read high. It followed the changes among bulk Ge–Ga–Se glasses, but among like tellurides it did worse than assuming none. Other temperatures are unchecked, and many such glasses soften or crystallise below 600 K.", "at_300_k_w_per_m_k": 0.189, "along_x_y_and_z_at_300_k_w_per_m_k": [0.179, 0.164, 0.225], "by_temperature_w_per_m_k": {"100 K": 0.164, "150 K": 0.178, "200 K": 0.184, "250 K": 0.187, "300 K": 0.189, "400 K": 0.191, "500 K": 0.192, "600 K": 0.193}}, "dielectric_response": {"method": "Perturbation theory in r²SCAN+rVV10 by our DFT code, on one shifted k-point, with the ions' part from the harmonic modes at Γ. One soft mode can dominate that part in a cell.", "known_error": "These weren't checked against measurements, and defect levels in a quenched cell's gap can inflate them. In 99 chalcogenide cells the electronic constant was a median 6% above that of a method in VASP, and the static one 9%. In this cell, the program warned that the k-points may be too few for this response.", "electronic_dielectric_constant": 9.45, "static_dielectric_constant": 12.9, "mean_born_charges_e": {"As": 0.2, "Ge": 2.27, "S": -1.7}}, "run_times": ["r²SCAN+rVV10 relaxation, perturbation theory with a field and Allen–Feldman sums in our DFT code (98 atoms): 619 s on 16 vCPUs (AMD EPYC)."]}